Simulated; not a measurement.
{"formula": "ZrVO4", "space_group": "Cmmm", "property": "magnetic ground state among collinear orders", "method": {"name": "r²SCAN+U (U = 1 eV on V)", "program": "dft", "known_error": "On oxides and halides with a U in our tests, it told rightly whether a magnet has a net moment or is an antiferromagnet in 158 of 184, missed measured ordered moments by 0.3 μB on average, and gave an order to 10 of 11 that really have none. Its competing phases and elements may have used any of our builds. Put on one zero, their energies agreed within 0.13 meV per atom in nine of ten, but about one magnetic run in fifty ended in another state."}, "notes": ["The moments are spins alone, and a site's is that within a sphere whose radius is about 0.4 of its atom's shortest bond.", "A U can give moments to a compound with one d electron that really has none, as it does the metal SrVO₃, and VO₂, whose ions really pair."], "caution": "Some of these results are doubtful; see the notes after them.", "structure": {"cell": {"a": 6.51, "b": 6.636, "c": 3.149}, "sites": [["Zr", "2a", 0, 0, 0], ["V", "2c", 0.5, 0, 0.5], ["O", "4h", 0.2104, 0, 0.5], ["O", "4i", 0, 0.3149, 0]], "relaxed_in": "r²SCAN+U (U = 1 eV on V)", "starting_structure": "a calculated one from the Alexandria database"}, "values": {"magnetic_order": "antiferromagnetic", "kind_of_order_is_decided_in_this_method": false, "net_moment_μB_per_formula_unit": 0.0, "site_moments_μB": {"V": [0.83, -0.83]}, "list_of_orders": [{"order": "the ground state's order (spins opposed in none of the V–V pairs at 3.15 Å, half at 4.65 Å, none at 6.51 Å and all at 6.64 Å)", "energy_meV_per_magnetic_atom": -0.7}, {"order": "spins opposed in none of the V–V pairs at 3.15 Å, half at 4.65 Å, all at 6.51 Å and all at 6.64 Å", "energy_meV_per_magnetic_atom": -0.6}, {"order": "spins opposed in none of the V–V pairs at 3.15 Å, 3/4 at 4.65 Å, half at 6.51 Å and half at 6.64 Å", "energy_meV_per_magnetic_atom": -0.4}, {"order": "spins opposed in none of the V–V pairs at 3.15 Å, all at 4.65 Å, none at 6.51 Å and none at 6.64 Å", "energy_meV_per_magnetic_atom": -0.2}, {"order": "parallel spins", "energy_meV_per_magnetic_atom": 0}, {"order": "spins opposed in all of the V–V pairs at 3.15 Å, half at 4.65 Å, all at 6.51 Å and all at 6.64 Å", "energy_meV_per_magnetic_atom": 19.7}]}, "ground_state": {"method": "r²SCAN+U", "program": "dft", "energy_above_hull_meV_per_atom": 100}, "notes_on_the_results": {"notes": ["By their coarse meshes of k-points, the list's energies can be several meV off.", "Another structure of this formula, one from Alexandria in space group P2/c, lies 94 meV per atom below the crystal.", "The magnetic order is undecided, since the lowest states are too close to rank with confidence. One of them has a net moment of 1.0 μB per formula unit, and the values are for another. Spins are parallel out to 3.15 Å, and opposed in half of the V–V pairs at 4.65 Å and in half at 5.61 Å. The spins form (010) layers 3.3 Å apart, two up and two down.", "This is the lowest state found from 13 collinear starts. The list's distances and energies, per V, are from rougher runs with fewer k-points, on the structure relaxed from parallel spins. With the full k-points, and relaxed only where that promised a gain, this state lies 0.7 meV per V below parallel spins. Relaxing this order promised next to no gain, so its structure is the one to which the parallel start relaxed. The gap depends on the order: in r²SCAN+U and on the same k-points, another state, with a net moment of 1.0 μB per formula unit, has a gap that is 0.12 eV narrower. In the rougher runs, an opposed order at −0.6 meV per V has a gap in r²SCAN+U that is 0.30 eV wider than parallel spins'. The list leaves out further states, from 0.0 up.", "The electrons with a U may settle in several states, and this is the lowest that a search found in this cell."]}}